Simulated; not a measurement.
{"step": "SiCH3* + H* → CH4* + Si*", "face": "CoSi₂(111)", "about": "Part of a network of reactions for the thermal atomic layer deposition of CoSi2 on itself. The slab was cut from the crystal at rev-vdW-DF2's lattice (a = 5.349 Å), and is 10.7 Å thick, with its lowest 50% of atoms held and Si outermost. In rev-vdW-DF2 it had the lowest surface energy of 18 endings of 9 low-index faces that aren't polar, each in its smallest cell, at chemical potentials midway between those of the film's equilibria with its two neighbouring solids. In rev-vdW-DF2's tests of this slab with Cl, CO and an adatom, a finer k-mesh than the energies' moved an energy of adsorption by up to 0.02 eV (1.6%), a wider cell (where the site was the same) by 0.01 eV (1.2%), and more held layers by 0.09 eV (7.5%), where the percentages are of those energies' mean size.", "method": "Plane-wave PAW DFT in our DFT code. rev-vdW-DF2 made the structures and vibrations, from starts that learned potentials proposed, and r²SCAN+rVV10, optB88-vdW and RPBE are single points on those structures. optB88-vdW is close kin to rev-vdW-DF2, so their agreement shows little, and RPBE has no dispersion, so it binds large fragments too weakly. A star marks what is adsorbed. Each fragment is alone in its cell on a clean face, where a film that grows is crowded and rough. Energies are electronic, with no zero-point energy unless they say so. The slab is Co36Si72, with its lowest 54 atoms held, in a cell of 1.12 nm² by 27.5 Å, with a dipole correction. Its k-mesh is 2×2 shifted for structures and 3×3 shifted for energies, which are extrapolated from a Gaussian smearing of 0.2 eV. Each energy had a search for lower electronic states. rev-vdW-DF2's also tested for a magnet, and the other methods have spin only where it found one. Wavenumbers are with the slab held still, so by the reduced mass the stretch of a bond to one of its atoms is too low, by up to about half where that atom is much the lighter. Reactants and products are each at their lowest found, and apart, from runs that aren't among those timed here. Atoms count as bonded within 1.22 times the sum of their covalent radii plus 0.1 Å, and hollows of different stacking aren't told apart.", "search": "The learned potential PET-MAD began 18 scans and 40 guesses with the bonds half made, and refined the lowest, which it also tried at 24 other places. Another learned potential climbed from 32 copies of the lowest tops. DFT tried 3 of the lowest paths, and a lower one may exist. Moves between sites and conformers are taken to be faster than the step. One calculator jumped between all these structures, which is the likely cause of any warning on its trajectory's energy.", "known_errors": ["Against 15 barriers of small molecules on Ru, Rh, Ir and NiAl, derived from measurements (three are those of functionals that match molecular beams, one of them RPBE), the mean absolute error was 0.41 eV (46% of the mean size) in rev-vdW-DF2, 0.50 (55%) in r²SCAN+rVV10, 0.35 (39%) in optB88-vdW and 0.16 (18%) in RPBE. On average rev-vdW-DF2 put the 7 from the gas 0.56 eV (77%) too low, the 5 splittings on the surface 0.29 eV (31%) too low and the 3 recombinations 0.28 eV (22%) too high. In rev-vdW-DF2, 29 differences between them of over 0.2 eV (0.87 on average) were 58% off, and 86% had the right sign. So rev-vdW-DF2 missed our pass mark (0.2 eV and 25%, with differences under 50% off and 85% right in sign). RPBE met it. Trends between faces are barely tested. No measured case had a halogen, a precursor or a large ligand, or was on Mo or a silicide.", "A random 162 steps were searched again on PET-MAD alone, about three times as hard and from another seed. In rev-vdW-DF2 its top was over 0.1 eV lower (about 14% of a typical barrier) in 24, and that much higher in 11. Only 10 of the lower ones were converged saddles that lead to the products, and those were at most 0.5 eV lower.", "As a test of the program alone, VASP made r²SCAN+rVV10 single points on the same structures for 1099 steps of smaller fragments without spin. Its barriers differed from our DFT code's by a mean 0.004 eV (0.6% of their mean size), and by at most 0.03."], "outcome": "The top is a saddle that was converged on DFT's forces, with a negative curvature along its mode. DFT relaxations from its two sides gave the structures before and after it. Those could stop at 0.05 eV/Å, so either may be a shelf and no true minimum.", "top_above_the_reactants_eV": {"rev-vdW-DF2": 2.38, "r²SCAN+rVV10": 2.56, "optB88-vdW": 2.41, "RPBE": 2.37, "range": "0.19 eV, 8% of their mean size (0.18 eV without RPBE)"}, "reaction_energy_eV": {"rev-vdW-DF2": 0.51, "r²SCAN+rVV10": 0.9, "optB88-vdW": 0.39, "RPBE": 0.4, "range": "0.51 eV, 93% of their mean size (0.51 eV without RPBE)", "signs": "agree"}, "rates": {"about": "By transition-state theory, at kT/h over the highest in free energy of the top and the two sides, with no tunnelling, diffusion or count of equivalent paths. Where two fragments meet, a constant is per site, and is to be multiplied by both coverages. The adsorbate's atoms vibrate harmonically on a rigid slab, with imaginary modes and those under 50 cm⁻¹ raised to that, which understates the entropy of what is loosely bound.", "°C": [200, 300, 400], "forward": {"rev-vdW-DF2_zero_point_change_to_the_top_eV": -0.07, "rev-vdW-DF2_prefactor_over_the_top_at_300_°C_per_s": "8.8e+12", "log10_rate_constant_per_s": {"rev-vdW-DF2": [-11.7, -7.3, -4.3], "r²SCAN+rVV10": [-13.6, -8.9, -5.6], "optB88-vdW": [-12.0, -7.6, -4.5], "RPBE": [-11.6, -7.3, -4.2], "range": [2.0, 1.6, 1.4], "range_without_RPBE": [1.9, 1.6, 1.3]}}, "backward": {"rev-vdW-DF2_zero_point_change_to_the_top_eV": -0.12, "rev-vdW-DF2_prefactor_over_the_top_at_300_°C_per_s": "7.0e+09", "log10_rate_constant_per_s": {"rev-vdW-DF2": [-8.7, -5.5, -3.3], "r²SCAN+rVV10": [-6.5, -3.7, -1.7], "optB88-vdW": [-10.3, -6.8, -4.4], "RPBE": [-9.8, -6.5, -4.1], "range": [3.8, 3.1, 2.7], "range_without_RPBE": [3.8, 3.1, 2.7]}}}, "in_rev-vdW-DF2": {"apart": {"SiCH3*": "Si to 3 Co and 4 Si", "H*": "H to 1 Co and 1 Si", "CH4*": "no bond to the slab", "Si*": "Si to 3 Co and 4 Si"}, "along_the_path": {"before": {"eV_against_the_top_on_the_structures_mesh": -1.98, "parting_C1–Si5_Å": 1.89, "forming_C1–H6_Å": 2.99, "bonded": "Si to 3 Co and 4 Si; H to 1 Si"}, "top": {"eV_against_the_top_on_the_structures_mesh": 0.0, "parting_C1–Si5_Å": 2.17, "forming_C1–H6_Å": 1.38, "bonded": "Si to 3 Co and 4 Si"}, "after": {"eV_against_the_top_on_the_structures_mesh": -1.89, "parting_C1–Si5_Å": 4.31, "forming_C1–H6_Å": 1.1, "bonded": "Si to 3 Co and 4 Si"}}, "at_the_top": {"bonds_to_the_slab_Å": {"Si5–Co(s)": [2.42, 2.42, 2.58], "Si5–Si(s)": [2.44, 2.44, 2.44, 2.46]}, "own_bonds_Å": {"C1–H2": 1.11, "C1–H3": 1.1, "C1–H4": 1.1, "C1–Si5": 2.17, "C1–H6": 1.38, "Si5–H6": 1.86}, "bader_charge_e": 0.32, "bader_charges_e": {"C1": -0.44, "H2": 0.07, "H3": 0.06, "H4": 0.06, "Si5": 0.58, "H6": 0.01}, "work_function_eV": {"clean": 5.15, "with_it": 4.32}, "d_band_centre_of_the_bonded_atoms_when_clean_eV": -1.26, "largest_move_of_a_slab_atom_Å": 0.37, "wavenumbers_cm-1": "1395i 61 110 119 215 258 272 436 497 756 952 1108 1354 1388 1422 2879 2969 3042", "structure_Å": "C1 0.00 0.00 2.90; H2 0.95 -0.55 3.07; H3 -0.79 -0.60 3.38; H4 0.12 0.98 3.37; Si5 0.40 -0.23 0.78; H6 -0.86 0.50 1.95; Si(s) 0.48 -0.28 -1.65; Co(s) 2.29 -1.32 -0.60; Co(s) 0.41 1.79 -0.56; Co(s) -1.34 -1.25 -0.56; Si(s) 0.44 -2.56 0.05; Si(s) -1.68 0.97 0.24; Si(s) 2.44 0.90 0.05"}}, "run_times": ["a search for a fragment's poses with the learned potential PET-MAD (113 atoms): 237 s on 16 vCPUs (AMD EPYC).", "a search for a step's saddles with the learned potential PET-MAD (114 atoms): 4,137 s on 16 vCPUs (AMD EPYC).", "rev-vdW-DF2 search for a saddle and its ends in our DFT code, with the learned potential PET-MAD choosing the steps, 2 runs (114 atoms): 936 to 1,254 s each on 16 vCPUs (AMD EPYC).", "rev-vdW-DF2 relaxation of a slab in our DFT code (108 atoms): 32 s on 16 vCPUs (AMD EPYC).", "rev-vdW-DF2 single point on a slab in our DFT code, with a search for lower electronic states, 3 runs (108 to 114 atoms): 19 to 501 s each on 16 vCPUs (AMD EPYC).", "r²SCAN+rVV10 single point on a slab in our DFT code, with a search for lower electronic states, 2 runs (108 to 114 atoms): 115 to 226 s each on 16 vCPUs (AMD EPYC).", "optB88-vdW single point on a slab in our DFT code, with a search for lower electronic states, 2 runs (108 to 114 atoms): 45 to 98 s each on 16 vCPUs (AMD EPYC, Intel Xeon).", "RPBE single point on a slab in our DFT code, with a search for lower electronic states, 2 runs (108 to 114 atoms): 34 to 51 s each on 16 vCPUs (AMD EPYC).", "searches for saddles and their ends with a learned potential, and not DFT (114 atoms): 15 s on one shared H100.", "rev-vdW-DF2 force constants of an adsorbate by finite differences in our DFT code (114 atoms): 753 s on 16 vCPUs (AMD EPYC)."]}